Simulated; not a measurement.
{"formula": "Sr2MgGa3", "space_group": "Fmmm", "property": "orbital make-up of the electronic states", "method": {"name": "r²SCAN, with Löwdin's projections of the states", "program": "our DFT code", "known_error": "In our tests on 61 crystals, our DFT code and VASP agreed within 0.05 eV on a centre and 1 point on a share nine times in ten, but another choice of orbitals often changes a share by 10 to 60% of itself, and typically moves a centre by 0.1 eV, or by 0.3 for an early metal's d and 0.7 for a metal's p."}, "notes": ["Our DFT code projects the states on free atoms' orbitals, made orthogonal by Löwdin's method, and our own script averages over energy, so counts and shares are approximate.", "A shell's centre is the mean energy of the middle 80% of its filled states, over all its element's atoms, and its marks are the means around their 10% and 90% points. Its count includes its share of the bonds, so a formally empty shell has one too.", "Energies are from the Fermi level, and states are counted down to −17 eV. A shell may have gaps between its marks, so its centre is a mean and needn't be a level. Weight in a distant band can pull a mark far out, and the centre too.", "Densities of states are of both spins, and are converged to about 5%, except beside narrow peaks and in dips. Those at the Fermi level are averaged over about 0.1 eV, so beside a steep edge they take in its tail.", "The rest of the states lies in shells that aren't named, such as most elements' outer s, or in no orbital, as between the atoms. Most metals' empty p shells aren't projected on, so their neighbours' counts and shares take in part of that weight.", "The empty d shell of Sr is projected on for the shares, and not for the counts.", "The d shell of Sr is wide enough to take in part of the neighbours' states, so its weight at the Fermi level can be too high."], "values": {"filled_shells": {"Ga 4s": {"electrons_per_atom": 1.3, "centre_eV": -6.19, "lower_mark_eV": -8.0, "upper_mark_eV": -2.9}, "Ga 4p": {"electrons_per_atom": 2.8, "centre_eV": -1.87, "lower_mark_eV": -5.5, "upper_mark_eV": -0.4}}, "states_at_the_fermi_level_per_eV_per_atom": 0.39, "mean_states_per_eV_per_atom_in_ranges_from_the_fermi_level": {"−1.5 to 0 eV": 0.56, "−0.3 to 0 eV": 0.36, "0 to 0.3 eV": 0.44, "0 to 1.5 eV": 0.45}, "shares_at_the_fermi_level_percent": {"Ga 4p": 54, "Sr 4d": 37, "Ga 4s": 1, "the rest": 8}, "states_at_the_fermi_level_per_eV_per_atom_of_its_element": {"Sr 4d": 0.44, "Ga 4s": 0.011, "Ga 4p": 0.42}}, "structure": {"cell": {"a": 8.409, "b": 9.346, "c": 16.118}, "sites": [["Sr", "8f", 0.25, 0.25, 0.25], ["Sr", "8g", 0.2469, 0, 0], ["Mg", "8i", 0, 0, 0.1678], ["Ga", "8i", 0, 0, 0.3384], ["Ga", "16m", 0, 0.2398, 0.4187]], "relaxed_in": "r²SCAN", "starting_structure": "a calculated one from the Alexandria database"}, "ground_state": {"method": "r²SCAN", "program": "our DFT code", "energy_above_hull_meV_per_atom": 74, "magnetic_order": "none"}, "notes_on_the_results": {"notes": ["Within 1.5 eV of the Fermi level the density of states, per eV and atom and averaged over about 0.1 eV, is highest (0.84) at −0.90 eV. It stays above half of that from −1.93 to −0.28 eV, which reaches beyond those 1.5 eV. Within 1.5 eV of the Fermi level it is lowest (0.34) at the upper end of that range."]}, "run_times": {"this_property": ["Our DFT code, r²SCAN single point with density of states, 2 runs (12 atoms, 6×6×6 k-mesh, 11×11×11 k-mesh for the density of states): 29 to 32 s each on 16 vCPUs (AMD EPYC).", "Of these, the runs added for the analysis of the shells (methods run: r²SCAN) used 7.7 vCPU-minutes.", "Of these, the runs added for the analysis of the Fermi level (methods run: r²SCAN) used 8.5 vCPU-minutes.", "A calculation may also rest on runs that weren't added for it."]}}